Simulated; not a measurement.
{"series": "The resistivity of foreign atoms between the sites of Al2Ti", "what_changes": "the foreign element", "about": "These values are gathered from the members' own records, and the series may have further members that aren't given here. A pair of members is compared in the methods that have both. The methods disagree on it if two put it in opposite orders, each by more than any stated margin, and it's otherwise too close to tell if one is within that margin. Signs are counted likewise. A percentage is null where the mean size is within the margin. Agreement between methods doesn't show that they're right.", "quantities": [{"quantity": "the added resistivity in the dilute limit, in µΩ·cm per at.%, as a mean over directions", "methods_and_checks": ["The cold residual resistivity of a lone relaxed defect, by plane-wave PAW DFT, with no spin–orbit coupling. This method passed its lab check on elemental metals. The main method differed from the measured residual resistivities of 67 solutes and vacancies, in 12 elemental metals, by 30% on average, where our limit for passing is 35%. The 6 vacancies were off by a factor of 1.6 on average (5 too high), and the 12 solutes in cobalt by a factor of 1.6 on average (11 too low). The worst was a magnetic solute, too low by a factor of 4.9 in r²SCAN, but within a quarter in three other functionals. The main method differed from 6 less certain values, among them Ru's only two, by a factor of 2.3 on average. We found no measurement for Rh, Ir or a compound."], "members": [{"member": "C", "r²SCAN": 13.2, "PBEsol": 13.5, "RPBE": 13.8, "LAK": 13.5}, {"member": "N", "r²SCAN": 21.7, "PBEsol": 22.3, "RPBE": 22.8, "LAK": 22.0}, {"member": "O", "r²SCAN": 18.4, "PBEsol": 18.5, "RPBE": 18.8, "LAK": 18.3}, {"member": "Cl", "note": "A host atom has moved 0.83 Å from its site, so the name says only how the defect began, and the method is less reliable for it.", "r²SCAN": 35.8, "PBEsol": 36.5, "RPBE": 36.5, "LAK": 35.7}], "agreement": {"margin": 0.1, "all methods": {"on_each_member's_sign": {"agree": 4, "disagree": 0}, "on_each_pair's_order": {"agree": 6, "disagree": 0}}, "PBEsol against r²SCAN": {"on_each_member's_sign": {"agree": 4, "disagree": 0}, "on_each_pair's_order": {"agree": 6, "disagree": 0}, "mean_difference": 0.425, "mean_absolute_difference_as_percent_of_the_mean_size": 1.9, "mean_absolute_difference_in_changes_between_members_as_percent_of_their_mean_size": 3.0}, "RPBE against r²SCAN": {"on_each_member's_sign": {"agree": 4, "disagree": 0}, "on_each_pair's_order": {"agree": 6, "disagree": 0}, "mean_difference": 0.7, "mean_absolute_difference_as_percent_of_the_mean_size": 3.1, "mean_absolute_difference_in_changes_between_members_as_percent_of_their_mean_size": 3.1}, "LAK against r²SCAN": {"on_each_member's_sign": {"agree": 4, "disagree": 0}, "on_each_pair's_order": {"agree": 6, "disagree": 0}, "mean_difference": 0.1, "mean_absolute_difference_as_percent_of_the_mean_size": 0.9, "mean_absolute_difference_in_changes_between_members_as_percent_of_their_mean_size": 2.3}}}]}